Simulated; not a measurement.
{"formula": "Ca4PdIn", "space_group": "C2/c", "property": "orbital make-up of the electronic states", "method": {"name": "r²SCAN, with Löwdin's projections of the states", "program": "our DFT code", "known_error": "In our tests on 61 crystals, our DFT code and VASP agreed within 0.05 eV on a centre and 1 point on a share nine times in ten, but another choice of orbitals often changes a share by 10 to 60% of itself, and typically moves a centre by 0.1 eV, or by 0.3 for an early metal's d and 0.7 for a metal's p."}, "notes": ["Our DFT code projects the states on free atoms' orbitals, made orthogonal by Löwdin's method, and our own script averages over energy, so counts and shares are approximate.", "A shell's centre is the mean energy of the middle 80% of its filled states, over all its element's atoms, and its marks are the means around their 10% and 90% points. Its count includes its share of the bonds, so a formally empty shell has one too.", "Energies are from the Fermi level, and states are counted down to −12 eV, or −17 for In 5s and In 5p. A shell may have gaps between its marks, so its centre is a mean and needn't be a level. Weight in a distant band can pull a mark far out, and the centre too.", "Densities of states are of both spins, and are converged to about 5%, except beside narrow peaks and in dips. Those at the Fermi level are averaged over about 0.1 eV, so beside a steep edge they take in its tail.", "The rest of the states lies in shells that aren't named, such as most elements' outer s, or in no orbital, as between the atoms. Most metals' empty p shells aren't projected on, so their neighbours' counts and shares take in part of that weight.", "The empty d shell of Ca is projected on for the shares, and not for the counts.", "The d shell of Ca is wide enough to take in part of the neighbours' states, so its weight at the Fermi level can be too high.", "These states are calculated without spin–orbit coupling, which would split In 5p."], "structure": {"cell": {"a": 9.228, "b": 13.995, "c": 6.06, "beta": 110.76}, "sites": [["Ca", "8f", 0.116, 0.1712, 0.0627], ["Ca", "8f", 0.2063, 0.4281, 0.3496], ["Pd", "4e", 0, 0.0015, 0.25], ["In", "4e", 0, 0.6318, 0.25]], "relaxed_in": "r²SCAN", "starting_structure": "a calculated one from the Alexandria database"}, "values": {"filled_shells": {"Pd 4d": {"electrons_per_atom": 9.7, "centre_eV": -3.19, "lower_mark_eV": -3.6, "upper_mark_eV": -2.4}, "In 5s": {"electrons_per_atom": 1.7, "centre_eV": -5.31, "lower_mark_eV": -6.0, "upper_mark_eV": -2.6}, "In 5p": {"electrons_per_atom": 3.7, "centre_eV": -1.26, "lower_mark_eV": -2.5, "upper_mark_eV": -0.4}}, "states_at_the_fermi_level_per_eV_per_atom": 0.64, "mean_states_per_eV_per_atom_in_ranges_from_the_fermi_level": {"−1.5 to 0 eV": 0.54, "−0.3 to 0 eV": 0.53, "0 to 0.3 eV": 0.71, "0 to 1.5 eV": 0.88}, "shares_at_the_fermi_level_percent": {"Ca 3d": 50, "In 5p": 20, "Pd 4d": 2, "In 5s": 1, "the rest": 28}, "states_at_the_fermi_level_per_eV_per_atom_of_its_element": {"Ca 3d": 0.48, "Pd 4d": 0.076, "In 5s": 0.024, "In 5p": 0.76}}, "ground_state": {"method": "r²SCAN", "program": "our DFT code", "energy_above_hull_meV_per_atom": 56, "magnetic_order": "none"}, "notes_on_the_results": {"notes": ["Within 1.5 eV of the Fermi level the density of states, per eV and atom and averaged over about 0.1 eV, is highest (1.12) at +0.65 eV. Within 1.5 eV of the Fermi level it is lowest (0.41) at −0.35 eV."]}, "run_times": {"this_property": ["Our DFT code, r²SCAN single point with density of states, 2 runs (12 atoms, 175 k-points, 972-point k-mesh for the density of states): 58 to 77 s each on 16 vCPUs (AMD EPYC).", "Of these, the runs added for the analysis of the shells (methods run: r²SCAN) used 15 vCPU-minutes.", "Of these, the runs added for the analysis of the Fermi level (methods run: r²SCAN) used 21 vCPU-minutes.", "A calculation may also rest on runs that weren't added for it."]}}